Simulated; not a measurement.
{"formula": "Cs2P", "space_group": "P-1", "property": "magnetic ground state among collinear orders", "method": {"name": "r²SCAN+rVV10", "program": "dft", "known_error": "On metals with no moment on V to Ni or in an f shell in our tests, it told rightly whether a magnet has a net moment or is an antiferromagnet in 4 of 7, gave moments to 7 of 18 that have no magnetic order, and made weak magnets' moments several times too large. Its competing phases and elements may have used any of our builds. Put on one zero, their energies agreed within 0.13 meV per atom in nine of ten, but about one magnetic run in fifty ended in another state."}, "notes": ["The moments are spins alone, and a site's is that within a sphere whose radius is about 0.4 of its atom's shortest bond."], "caution": "Some of these results are doubtful; see the notes after them.", "structure": {"cell": {"a": 5.938, "b": 5.94, "c": 9.863, "alpha": 86.75, "beta": 108.07, "gamma": 103.28}, "sites": [["Cs", "2i", 0.107, 0.282, 0.2975], ["Cs", "2i", 0.3167, 0.293, 0.7014], ["P", "2i", 0.3516, 0.8517, 0.5]], "relaxed_in": "r²SCAN+rVV10", "starting_structure": "a calculated one from the Alexandria database"}, "values": {"magnetic_order": "ferromagnetic", "kind_of_order_is_decided_in_this_method": false, "net_moment_μB_per_formula_unit": 0.59, "magnetisation_T": 0.043, "site_moments_μB": {"P": 0.1}, "spin_polarisation_at_fermi_level_percent": -28, "list_of_orders": [{"order": "weak moments", "energy_meV_per_magnetic_atom": 0}, {"order": "no moments", "energy_meV_per_magnetic_atom": 16.0}]}, "ground_state": {"method": "r²SCAN+rVV10", "program": "dft", "energy_above_hull_meV_per_atom": 81}, "notes_on_the_results": {"notes": ["By their coarse meshes of k-points, the list's energies can be several meV off.", "The polarisation is averaged over about 0.1 eV, and is negative since it favours the minority spin.", "The crystal's relaxation moved far from the starting structure.", "Another structure of this formula, one built by analogy with a form of Cs₂Sb, in space group Pnma, lies 70 meV per atom below the crystal.", "The magnetic order is undecided, since a rougher run with opposed spins, which are slight within the atomic spheres, ended near or below parallel spins and wasn't followed up. The values are for the lowest of the other states. DFT often gives a metal weak moments that the real one lacks, so this one's may not be real.", "No state is clearly lower than this one, of those found from seven collinear starts. The list's distances and energies, per P, are from rougher runs with fewer k-points, on the structure to which parallel spins first relaxed. With the two compared states relaxed and with the full k-points, the best other state, which has no moments, lies 14.5 meV per P higher. Most of the moment lies outside the spheres of the atoms that count as magnetic, so these energies aren't couplings between those atoms' spins. One rougher run, whose opposed spins are slight within the atomic spheres, ended level with parallel spins, and isn't counted among the other states. So parallel spins may lead by less or not at all."]}}